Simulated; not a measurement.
{"series": "Core levels of the products of the adsorption of NHx on β-Si₃N₄(0001) with 6.0 NH₂ and 6.0 NH per nm²", "what_changes": "the number of H", "about": "These values are gathered from the members' own records, and the series may have further members that aren't given here. A pair of members is compared in the methods that have both. The methods disagree on it if two put it in opposite orders, each by more than any stated margin, and it's otherwise too close to tell if one is within that margin. Signs are counted likewise. A percentage is null where the mean size is within the margin. Agreement between methods doesn't show that they're right.", "quantities": [{"quantity": "N 1s binding energy from the clean face's vacuum level, in eV", "methods_and_checks": ["Plane-wave PAW DFT in VASP 6.6.1, as the difference of total energies with and without a core hole, corrected on a surface for the hole's periodic images. Each functional takes the same structure, which r²SCAN+rVV10 in our DFT code relaxed, mostly from a learned potential's proposal. Each element's binding energies are tied to one measured line, so the functionals' agreement on their size shows little, and it's their changes between members that test them. The runs have a frozen core, and on our test molecules r²SCAN's 2p shifts of Al, Si, P and S were on average 6 to 7% larger than all-electron PySCF's, by up to 0.6 eV, and some metals' were off by as large a share or more. A small shift whose initial- and final-state parts nearly cancel can be off by a larger one. A member with unlike atoms of an element gives the sort that its note names. Unless the quantity names an element, that atom can be of another element from one member to the next, as the one that binds comes first. Outside metals each face has its own zero, its vacuum level, so a change of binding energy between faces includes that of their potentials, and spectra wouldn't show it as it stands. Members can differ in their site and coverage, and their own records have the known errors."], "members": [{"member": "N", "note": "1s of N in NH, bonded to H, and to N of the surface; its own record has a doubt; its sort is unchecked against measurements. Its energy was slow to settle, probably as electrons drifted into a level that the hole pulls down, so every functional's value may include some or all of that transfer.", "r²SCAN": 402.55, "HSE06": 402.74, "PBEsol": 402.47}, {"member": "NH", "note": "1s of N in NH, bonded to H, and to N and Si of the surface; its sort is unchecked against measurements", "r²SCAN": 402.71, "HSE06": 402.73, "PBEsol": 402.76}], "agreement": {"margin": 0.1, "all methods": {"on_each_member's_sign": {"agree": 2, "disagree": 0}, "on_each_pair's_order": {"agree": 0, "disagree": 0, "too_close_to_tell": 1}}, "HSE06 against r²SCAN": {"on_each_member's_sign": {"agree": 2, "disagree": 0}, "on_each_pair's_order": {"agree": 0, "disagree": 0, "too_close_to_tell": 1}, "mean_difference": 0.105, "mean_absolute_difference_as_percent_of_the_mean_size": 0.0, "mean_absolute_difference_in_changes_between_members_as_percent_of_their_mean_size": 106.2}, "PBEsol against r²SCAN": {"on_each_member's_sign": {"agree": 2, "disagree": 0}, "on_each_pair's_order": {"agree": 1, "disagree": 0}, "mean_difference": -0.015, "mean_absolute_difference_as_percent_of_the_mean_size": 0.0, "mean_absolute_difference_in_changes_between_members_as_percent_of_their_mean_size": 81.3}}}, {"quantity": "shift from the substrate's own line, of a surface atom that the species has changed, in eV", "methods_and_checks": ["Plane-wave PAW DFT in VASP 6.6.1, as the difference of total energies with and without a core hole, corrected on a surface for the hole's periodic images. Each functional takes the same structure, which r²SCAN+rVV10 in our DFT code relaxed, mostly from a learned potential's proposal. Each element's binding energies are tied to one measured line, so the functionals' agreement on their size shows little, and it's their changes between members that test them. The runs have a frozen core, and on our test molecules r²SCAN's 2p shifts of Al, Si, P and S were on average 6 to 7% larger than all-electron PySCF's, by up to 0.6 eV, and some metals' were off by as large a share or more. A small shift whose initial- and final-state parts nearly cancel can be off by a larger one. A member with unlike atoms of an element gives the sort that its note names. Unless the quantity names an element, that atom can be of another element from one member to the next, as the one that binds comes first. Outside metals each face has its own zero, its vacuum level, so a change of binding energy between faces includes that of their potentials, and spectra wouldn't show it as it stands. Members can differ in their site and coverage, and their own records have the known errors."], "members": [{"member": "N", "note": "1s of surface N bonded to H and Si, and to N of the species; its sort is unchecked against measurements", "r²SCAN": 2.88, "HSE06": 2.89, "PBEsol": 2.82}, {"member": "NH", "note": "2p3/2 of surface Si bonded to 3 N, and to N of the species; its sort is unchecked against measurements", "r²SCAN": 0.05, "HSE06": 0.05, "PBEsol": 0.05}], "agreement": {"margin": 0.1, "all methods": {"on_each_member's_sign": {"agree": 1, "disagree": 0, "too_close_to_tell": 1}, "on_each_pair's_order": {"agree": 1, "disagree": 0}}, "HSE06 against r²SCAN": {"on_each_member's_sign": {"agree": 1, "disagree": 0, "too_close_to_tell": 1}, "on_each_pair's_order": {"agree": 1, "disagree": 0}, "mean_difference": 0.005, "mean_absolute_difference_as_percent_of_the_mean_size": 0.3, "mean_absolute_difference_in_changes_between_members_as_percent_of_their_mean_size": 0.4}, "PBEsol against r²SCAN": {"on_each_member's_sign": {"agree": 1, "disagree": 0, "too_close_to_tell": 1}, "on_each_pair's_order": {"agree": 1, "disagree": 0}, "mean_difference": -0.03, "mean_absolute_difference_as_percent_of_the_mean_size": 2.0, "mean_absolute_difference_in_changes_between_members_as_percent_of_their_mean_size": 2.1}}}]}